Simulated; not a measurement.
{"formula": "Sr6CaHf(BO3)6", "space_group": "R-3", "property": "point defect", "of": {"defect": "La on Sr's site"}, "method": {"name": "r²SCAN supercell at one k-point, searched from several starting structures in PBEsol, corrected for its size, and set against HSE06's band edges", "program": "VASP 6.6.1, with our DFT code for the band edges and the permittivity, and pydefect 0.10.1 for the correction"}, "notes": ["Charges from +1 to −3 were calculated, in a supercell of 128 atoms whose images lie 12.3 Å apart. There, at one mean-value k-point, away from Γ, VASP relaxed 19 defect structures with PBEsol, and then, with r²SCAN, the best at each charge that the defect held. A relaxation stops, often at its first step in the second functional, once it is predicted to gain under 4 meV more in the first or 8 meV in the second, and that gain is counted. One that runs out of steps may have up to 50 meV left. The size correction (after Kumagai and Oba) uses a static permittivity of 11.5 to 11.7 by axis.", "Where La has a partly filled d or f shell, its levels are less sure, since r²SCAN misplaces such a shell.", "This La has its usual valence at a charge of +1, so at −3 the last electrons may be trapped on the host's atoms beside it. Only the nearest neighbours are listed, so longer bonds may be left out. HSE06 often makes so wide a gap too narrow, by a few tenths of an eV or, in the widest, by over 2 eV, so levels may lie further from one edge or both than is given, and one just inside the true gap may be missed. The edges' error also passes into the formation energies of charged states, and of those with a shallow or localised carrier.", "The remaining notes are on the crystal's structure and ground state.", "The gap in r²SCAN is typically 20 to 30% too narrow, by our tests."], "caution": "Some of these results are doubtful; see the notes after them.", "structure": {"cell": {"a": 12.291, "c": 9.325}, "sites": [["Sr", "18f", 0.0362, 0.4666, 0.3128], ["Ca", "3a", 0, 0, 0], ["Hf", "3b", 0, 0, 0.5], ["B", "18f", 0.0597, 0.1961, 0.2376], ["O", "18f", 0.0068, 0.2641, 0.1906], ["O", "18f", 0.0345, 0.8669, 0.1538], ["O", "18f", 0.0437, 0.1587, 0.3825]], "relaxed_in": "r²SCAN", "starting_structure": "a calculated one from the Materials Cloud three-dimensional crystals database, as copied in the data set Massive Atomic Diversity"}, "values": {"host_band_gap_eV": 6.46, "stable_charges": [1, 0], "further_charges_may_be_stable": true, "transition_levels": [{"charges": "+1/0", "above_valence_band_eV": null, "below_conduction_band_eV": null}], "formation_energy_with_fermi_level_at_valence_band_top_eV": {"+1": -3.58, "0": null}, "formation_energy_with_fermi_level_in_mid_gap_eV": -0.35, "growth_for_these_energies": {"favours_the_defect": "most", "chemical_potentials_from_elements_at_0_K_eV": {"La": -3.19, "Sr": -2.34}, "in_equilibrium_with": ["solid Sr₃(BO₃)₂ from the Materials Project", "solid SrHfO₃ from the Materials Project", "solid HfB₂ from the Materials Project", "solid LaBO₃ from the Materials Project", "solid Ca₃La₃(BO₃)₅ from the Materials Project"]}, "unpaired_electrons": {"+1": 0, "0": 1}}, "ground_state": {"method": "r²SCAN", "program": "our DFT code", "energy_above_hull_meV_per_atom": 0, "magnetic_order": "none"}, "notes_on_the_results": {"notes": ["Aligned by the mean electrostatic potential, HSE06's valence-band top lies 0.84 eV below r²SCAN's, and its conduction-band bottom 0.32 eV above r²SCAN's, whose gap is 5.30 eV with the supercell's settings. These values leave out spin–orbit coupling, which narrows the ground state's gap by 0.03 eV. Unless it is said below, a deep level stays put while those edges move, so its depth changes by that edge's shift.", "The charges' crossing (+1/−3) lies 5.91 eV above the valence-band top.", "At a charge of +1, it has 9 O at 2.45 to 2.87 Å and 2 B at 2.90 to 2.94 Å, where Sr had 9 O at 2.48 to 2.91 Å and 2 B at 2.95 to 2.99 Å. At a charge of −3, it has 7 O at 2.36 to 2.95 Å and 3 B at 2.81 to 3.12 Å, where Sr had 9 O at 2.48 to 2.91 Å and 2 B at 2.95 to 2.99 Å (of which 2 O are now 3.00 to 3.27 Å away), and lies 0.3 Å off the site. At a charge of 0 the defect has the localised electron. 96% of its orbital is on one La. The La's 9 bonds to O, of 2.45 to 2.87 Å, lengthen by between 0.01 and 0.20 Å.", "The following capture's numbers are only for information, and aren't settled, since the energy of one of its two charges isn't. At a charge of 0 the defect can capture a hole from the valence-band top, which frees 4.64 eV. The atoms then move, by 2.7 amu^½ Å in mass-weighted distance, and give 1.24 eV to phonons, so the emission peaks at 3.40 eV. Of that relaxation, 0.40 eV is the correction for the cell's size, mostly for the ions' polarisation beyond it. The motion and its forces are only those within the cell. By the forces that set off that motion, the phonons' mean energy is 66 meV, and so the Huang–Rhys factor is 19. That makes the band 0.68 eV wide at half its height in the cold, and 0.73 eV at 300 K. The two states' parabolas cross 2.3 eV up, which is the classical barrier to capture without light. Any error in HSE06's gap passes into these energies.", "At a charge of 0 the electron settles on La, whose empty 4f levels r²SCAN puts too low, so that charge's energy and levels aren't settled. Whether a charge more negative than 0 is stable isn't known, since that turns on an energy that this method can't give.", "These numbers aren't settled, and are only for information. With the Fermi level at the valence-band top, the formation energy came out at 1.06 eV at a charge of 0, 7.58 eV at −1, 13.94 eV at −2 and 20.04 eV at −3. A localised carrier's energy is from an orbital of the distorted cell without it, and moves with its band edge from r²SCAN to HSE06. Counted from the valence-band top, the runs put the level (+1/0) at 4.64 eV and the level (0/−3) at 6.33 eV.", "O₂ is taken as no richer than at 1000 K and 1 bar, and all else is at 0 K. With the Fermi level less than 3.58 eV above the valence-band top its energy is below zero, so it would form until it had pushed the Fermi level back."], "on_the_method": {"known_error": "Twenty donors' levels were 0.15 eV from measured ones on average, but the seven deeper than 0.1 eV were 0.4 off and the worst 1.4; formation energies were 0.5 eV off for Schottky and Frenkel pairs, nearly all in halides, and a like calculation of neutral oxygen vacancies was 0.8 eV off."}}, "run_times": {"this_property": ["Our DFT code, HSE06 single point with band energies (32 atoms, 3×3×3 k-mesh, bands at 1 k-point): 1.8 min on 16 vCPUs (AMD EPYC).", "Our DFT code, r²SCAN single point with band energies (32 atoms, 54 k-points, bands at 4 k-points): 8 s on 16 vCPUs (AMD EPYC).", "Our DFT code, r²SCAN DFPT Γ-point phonons, permittivity and Born charges with their ground state (32 atoms, 3×3×3 k-mesh, further k-points of its own for the field's response): 65 s on 16 vCPUs (AMD EPYC).", "pydefect, finite-size charge corrections, 27 runs: 2 to 6 s each on 4 vCPUs, summing to 66 s.", "Its runs, timed or not, include those on the perfect crystal, and any on an element, but not those behind its hull of competing phases."]}}